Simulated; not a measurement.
{"formula": "PtIn2", "space_group": "Fm-3m", "property": "Raman spectrum", "method": {"name": "harmonic modes at Γ, from force constants by perturbation theory in r²SCAN", "program": "The DFT code, with our own scripts for the modes and their symmetries", "known_error": "In our tests on 8 metals, half of 23 measured Raman lines were met within 2.1%, but three were 13 to 15% off."}, "notes": ["The lines' areas aren't calculated.", "The k-points can move a metal's low modes far: in our tests a denser mesh raised one by half in one metal, and made a large imaginary one real in another.", "The values leave out spin–orbit coupling."], "caution": "Some of these results are doubtful; see the notes after them.", "structure": {"cell": {"a": 6.404}, "sites": [["Pt", "4a", 0, 0, 0], ["In", "8c", 0.25, 0.25, 0.25]], "relaxed_in": "r²SCAN", "starting_structure": "a measured one from the Crystallography Open Database"}, "values": {"lines_allowed_by_symmetry": 1, "strongest_line_cm-1": 134, "strongest_line_percent_of_area": null, "strongest_line_efficiency_1e-9_per_cm_per_sr": null, "total_efficiency_1e-9_per_cm_per_sr": null, "lines": [{"frequency_cm-1": 134, "symmetry": "T2g", "kinetic_energy_and_motion": "In 100%"}], "optical_modes_by_where_symmetry_allows_them": {"Raman": "T2g", "infrared": "T1u"}}, "ground_state": {"method": "r²SCAN", "program": "dft", "energy_above_hull_meV_per_atom": 0, "magnetic_order": "none"}, "notes_on_the_results": {"notes": ["In r²SCAN the crystal has no gap, so any laser would be in resonance.", "A separate calculation of its harmonic spectrum, by frozen waves, found no imaginary mode at its own wavevectors."]}, "run_times": {"this_property": ["r²SCAN DFPT Γ-point phonons with their ground state (3 atoms, 15×15×15 k-mesh): 1.8 min on 16 vCPUs (AMD EPYC)."]}}